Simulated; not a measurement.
{"property": "core-level binding energies and their shifts (XPS)", "surface": "bare Ru(0001)", "species": "W(NtBu)2(NMe2)2 (bis(tert-butylimido)bis(dimethylamido)tungsten), after a reaction on the surface. It is split into C10H24N3W (bonded to the surface's Ru) and C2H6N (bonded to the surface's Ru). Within the adsorbate 1 W–N bond opened.", "structure_from": "r²SCAN+rVV10 in our DFT code relaxed it, after a search with a learned potential. That search was for the whole adsorbate and met this product on the way, so other products may lie lower, and the barrier to it wasn't calculated. In that functional it lies at -4.10 eV from the clean slab and the free adsorbate.", "series": ["Core levels of the products of the adsorption of compounds of W on bare Ru(0001), changing the ligands", "Core levels of the products of the adsorption of W(NtBu)2(NMe2)2 on the close-packed faces of bare metals, changing the metal", "Core levels of the products of the adsorption of W(NtBu)2(NMe2)2 on the metals, nitrides and oxides that meet in selective deposition, changing the surface", "Core levels of the products of the adsorption of W(NtBu)2(NMe2)2 on Ru(0001), changing how the surface is ended"], "slab": "The slab was cut from the bulk crystal, with 4 atomic layers. The lowest 2 are held at the bulk's places. Its pattern was then repeated in a wider cell. Here its cell has 100 Ru, W, 12 C, 4 N and 30 H in all, on 1.57 nm², which makes 0.63 of the added species per nm².", "definition": "A binding energy is the energy that takes one electron out of that atom's core shell, with the other electrons relaxed and the nuclei held, as in the main line of an X-ray photoelectron spectrum (XPS). It counts from the Fermi level. For a shift from a gas, the clean face's work function is added. A shift is this line less the other, so that a positive one is a higher binding energy. Its initial-state part is the change in the depth of the shell's Kohn–Sham level without a hole, and its final-state part is the rest, which is negative where the hole is better screened. Satellites, multiplets and vibrations are left out.", "method": "Plane-wave PAW DFT in VASP 6.6.1, in r²SCAN, RPBE and PBEsol, all on that one structure, with a cutoff of 450 eV, real-space projectors, Gaussian smearing of 0.15 eV, a shifted 3×3 mesh, and the Coulomb kernel cut off across the vacuum. The PAW files are Ru, W_sv_GW, C, N_GW and H. Each energy is the difference of two self-consistent total energies, with and without the hole (ΔSCF). The hole is spherical and has no spin, and the rest of the core is frozen. The runs have no spin. The electron goes to the Fermi level. Our own classical correction, for a charge and its mirror image with the calculated dipole, takes out the repulsion of the hole's periodic images. Charges are Bader's, from critic2, and count the hole's own. They're only a rough guide to a shift, since a hole makes its atom's basin swell, and the border between two atoms of one element moves easily. So a species' gain of Bader electrons overstates what the hole draws from the slab, most of all where its atom is bonded to the surface. A bond here is a distance within about 0.4 Å of the sum of two covalent radii.", "scale": "The calculation gives only differences, so each functional is made to match one measured line of each element, which no shift depends on: W 4f7/2 at 31.4 eV from the Fermi level in tungsten (as given by the X-Ray Data Booklet); N 1s at 405.52 eV in NH3 gas (as given by Jana and Herbert, 2023); C 1s at 290.84 eV in CH4 gas (as given by Wang and Chong, 2025); Ru 3d5/2 at 280 eV from the Fermi level in ruthenium (as given by the X-Ray Data Booklet).", "known_errors": "Our lab check was on faces of metals, clean and with atoms or small molecules. r²SCAN missed 19 measured shifts of the substrate's own top atoms by 0.07 eV on average, or 20% of their mean size (RPBE by 0.06 eV and PBEsol by 0.06 eV), and by 0.1 at most, and had the right sign in 15 of the 15 of 0.2 eV or more. It missed 34 binding energies by 0.20 eV on average, or 0.05% (RPBE by 0.26 eV and PBEsol by 0.27 eV), and by 0.7 at most. In a change of those from one species or surface to another it missed by 0.29 eV, or 23% of the changes' mean size. That met our own marks. It had no case like this one, with such a species on this sort of substrate, so these values' errors may be larger. A transition metal's own line in a compound is less sure: r²SCAN missed 6 measured shifts of Ti, Cr, Fe and Co between gases by 0.45 eV on average, or 18% (HSE06 by 0.30 eV). The scale of W is set in a metallic crystal, and carries over to other materials less well. On such scales r²SCAN's binding energies of gases were off from measurements by -0.1 to +0.1 eV for Sn, -1.2 to -0.3 eV for Ti, -1.1 to -0.3 eV for Cr, +0.3 to +0.4 eV for Fe and +0.2 to +0.9 eV for Co (at most 0.3%), and no other element was tested. A distance between such a line and another element's has that error too, and shifts between like compounds should be surer. On the molecules by which we chose the PAW files, r²SCAN's shifts differed on average from those of all-electron PySCF, whose whole core relaxes, by 0.07 eV for W (1%; 4 molecules; 0.03 eV in the final-state part alone), 0.04 eV for N (1%; 8 molecules; 0.02 eV in the final-state part alone), 0.05 eV for C (1%; 10 molecules; 0.03 eV in the final-state part alone) and 0.34 eV for Ru (5%; 3 molecules; 0.07 eV in the final-state part alone). In tests on Al, Cu or Ru, a line moved by 0.02 eV on average and 0.07 at most with the holes twice as far apart, at the same coverage (6 holes, in PBEsol); by 0.01 eV on average and 0.02 at most with a finer k-mesh (6 holes, in PBEsol); by 0.04 eV on average and 0.14 at most with a cutoff of 600 eV and exact projectors (6 holes, in r²SCAN). At the top of a tall species the holes' distance moved one by 0.11 eV. No thicker slab of a metal was tested. No shift of a surface species from a free molecule was checked against measurements, and such a one also has the error of the face's vacuum level. The lines are for this coverage, and include the field of the species in the other cells. In three PBEsol tests outside metals, a quarter of the coverage moved a line by 0.14 to 0.37 eV, or 14 to 27% of the species' change to the vacuum level. A line also depends on its structure: bonds 0.02 Å shorter moved one molecule's Hf 4f by 0.22 eV.", "substrate": {"about": "Its own lines are of a hole in a supercell of 96 atoms of the bulk crystal, at the slab's calculated lattice. The scales' crystals have lattices of their own, so even a pure metal's line can differ a little from the one that sets its scale.", "binding_energy_eV": {"Ru 3d5/2": {"r²SCAN": 279.99, "RPBE": 280.0, "PBEsol": 279.99}}, "clean_face's_work_function_eV": {"r²SCAN": 5.05, "RPBE": 4.87, "PBEsol": 5.17}, "work_function_with_the_species_in_r²SCAN_eV": 3.45}, "lines": [{"line": "W 4f7/2", "atom": "W1", "which_is": "W in C10H24N3W, bonded to 3 N, and to Ru of the surface", "atoms_like_it_with_itself": 1, "bond_lengths_ang": {"N": [1.87, 1.88, 1.96], "surface Ru": [2.53]}, "height_over_the_clean_face's_outermost_heavy_atom_ang": 2.2, "binding_energy_eV": {"r²SCAN": 32.09, "RPBE": 31.99, "PBEsol": 31.95}, "shifts": [{"from": "free W(NtBu)2(NMe2)2's W bonded to 4 N", "eV": {"r²SCAN": -1.01, "RPBE": -1.0, "PBEsol": -0.74}, "initial-state_part_in_r²SCAN_eV": 1.54, "final-state_part_in_r²SCAN_eV": -2.55}], "in_r²SCAN": {"bader_charge_without_and_with_the_hole_e": [1.86, 1.44], "species'_gain_of_bader_electrons_with_the_hole": 1.1, "correction_for_the_hole's_images_already_included_eV": 0.0}}, {"line": "N 1s", "atom": "N2", "which_is": "N in C2H6N, bonded to 2 C, and to Ru of the surface", "atoms_like_it_with_itself": 1, "bond_lengths_ang": {"C": [1.42, 1.43], "surface Ru": [2.06]}, "height_over_the_clean_face's_outermost_heavy_atom_ang": 2.1, "binding_energy_eV": {"r²SCAN": 397.43, "RPBE": 397.47, "PBEsol": 397.65}, "shifts": [{"from": "free W(NtBu)2(NMe2)2's N bonded to 2 C and W", "eV": {"r²SCAN": -0.85, "RPBE": -0.92, "PBEsol": -0.68}, "initial-state_part_in_r²SCAN_eV": 1.51, "final-state_part_in_r²SCAN_eV": -2.36}], "in_r²SCAN": {"bader_charge_without_and_with_the_hole_e": [-1.12, -1.15], "species'_gain_of_bader_electrons_with_the_hole": 0.7, "correction_for_the_hole's_images_already_included_eV": 0.0}}, {"line": "C 1s", "atom": "C3", "which_is": "C in C2H6N, bonded to 3 H and N", "atoms_like_it_with_itself": 2, "bond_lengths_ang": {"H": [1.09, 1.1, 1.14], "N": [1.43]}, "height_over_the_clean_face's_outermost_heavy_atom_ang": 2.6, "binding_energy_eV": {"r²SCAN": 285.05, "RPBE": 285.0, "PBEsol": 284.98}, "shifts": [{"from": "free W(NtBu)2(NMe2)2's C bonded to 3 H and N", "eV": {"r²SCAN": -0.77, "RPBE": -0.91, "PBEsol": -0.68}, "initial-state_part_in_r²SCAN_eV": 1.78, "final-state_part_in_r²SCAN_eV": -2.55}], "in_r²SCAN": {"bader_charge_without_and_with_the_hole_e": [0.38, -0.75], "species'_gain_of_bader_electrons_with_the_hole": 0.6, "range_of_the_like_atoms'_initial-state_shifts_from_this_one_eV": [0.0, 0.19], "correction_for_the_hole's_images_already_included_eV": -0.01}}, {"line": "N 1s", "atom": "N4", "which_is": "N in C10H24N3W, bonded to C and W, and to Ru of the surface", "atoms_like_it_with_itself": 2, "bond_lengths_ang": {"C": [1.47], "W": [1.87], "surface Ru": [2.09]}, "height_over_the_clean_face's_outermost_heavy_atom_ang": 2.2, "binding_energy_eV": {"r²SCAN": 396.98, "RPBE": 397.05, "PBEsol": 397.25}, "shifts": [{"from": "free W(NtBu)2(NMe2)2's N bonded to C and W", "eV": {"r²SCAN": -0.04, "RPBE": -0.05, "PBEsol": 0.15}, "initial-state_part_in_r²SCAN_eV": 2.17, "final-state_part_in_r²SCAN_eV": -2.21}], "in_r²SCAN": {"bader_charge_without_and_with_the_hole_e": [-1.15, -1.13], "species'_gain_of_bader_electrons_with_the_hole": 0.84, "range_of_the_like_atoms'_initial-state_shifts_from_this_one_eV": [0.0, 0.22], "correction_for_the_hole's_images_already_included_eV": 0.0}}, {"line": "N 1s", "atom": "N5", "which_is": "N in C10H24N3W, bonded to 2 C and W", "atoms_like_it_with_itself": 1, "bond_lengths_ang": {"C": [1.45, 1.46], "W": [1.96]}, "height_over_the_clean_face's_outermost_heavy_atom_ang": 3.5, "binding_energy_eV": {"r²SCAN": 398.17, "RPBE": 398.2, "PBEsol": 398.33}, "shifts": [{"from": "free W(NtBu)2(NMe2)2's N bonded to 2 C and W", "eV": {"r²SCAN": -0.11, "RPBE": -0.2, "PBEsol": 0.01}, "initial-state_part_in_r²SCAN_eV": 1.83, "final-state_part_in_r²SCAN_eV": -1.94}], "in_r²SCAN": {"bader_charge_without_and_with_the_hole_e": [-1.24, -1.19], "species'_gain_of_bader_electrons_with_the_hole": 0.76, "correction_for_the_hole's_images_already_included_eV": -0.03}}, {"line": "C 1s", "atom": "C6", "which_is": "C in C10H24N3W, bonded to N and 3 C", "atoms_like_it_with_itself": 2, "bond_lengths_ang": {"N": [1.47], "C": [1.52, 1.53, 1.53]}, "height_over_the_clean_face's_outermost_heavy_atom_ang": 3.2, "binding_energy_eV": {"r²SCAN": 285.91, "RPBE": 285.89, "PBEsol": 285.96}, "shifts": [{"from": "free W(NtBu)2(NMe2)2's C bonded to N and 3 C", "eV": {"r²SCAN": -0.03, "RPBE": -0.16, "PBEsol": 0.02}, "initial-state_part_in_r²SCAN_eV": 1.81, "final-state_part_in_r²SCAN_eV": -1.84}], "in_r²SCAN": {"bader_charge_without_and_with_the_hole_e": [0.43, -0.69], "species'_gain_of_bader_electrons_with_the_hole": 0.66, "range_of_the_like_atoms'_initial-state_shifts_from_this_one_eV": [0.0, 0.06], "correction_for_the_hole's_images_already_included_eV": -0.02}}, {"line": "C 1s", "atom": "C7", "which_is": "C in C10H24N3W, bonded to 3 H and C", "atoms_like_it_with_itself": 6, "bond_lengths_ang": {"H": [1.09, 1.09, 1.09], "C": [1.54]}, "height_over_the_clean_face's_outermost_heavy_atom_ang": 4.6, "doubt": "The hole draws much of an electron from the slab, although it lies over 4 Å above the surface. That state may be weak in a spectrum, whose main line would then lie higher.", "binding_energy_eV": {"r²SCAN": 285.06, "RPBE": 285.07, "PBEsol": 285.01}, "shifts": [{"from": "free W(NtBu)2(NMe2)2's C bonded to 3 H and C", "eV": {"r²SCAN": 0.26, "RPBE": 0.12, "PBEsol": 0.29}, "initial-state_part_in_r²SCAN_eV": 1.79, "final-state_part_in_r²SCAN_eV": -1.53}], "in_r²SCAN": {"bader_charge_without_and_with_the_hole_e": [0.03, -1.1], "species'_gain_of_bader_electrons_with_the_hole": 0.65, "range_of_the_like_atoms'_initial-state_shifts_from_this_one_eV": [-0.12, 0.29], "correction_for_the_hole's_images_already_included_eV": -0.08}}, {"line": "C 1s", "atom": "C8", "which_is": "C in C10H24N3W, bonded to 3 H and N", "atoms_like_it_with_itself": 2, "bond_lengths_ang": {"H": [1.09, 1.1, 1.1], "N": [1.46]}, "height_over_the_clean_face's_outermost_heavy_atom_ang": 3.6, "binding_energy_eV": {"r²SCAN": 285.49, "RPBE": 285.47, "PBEsol": 285.4}, "shifts": [{"from": "free W(NtBu)2(NMe2)2's C bonded to 3 H and N", "eV": {"r²SCAN": -0.33, "RPBE": -0.44, "PBEsol": -0.26}, "initial-state_part_in_r²SCAN_eV": 1.56, "final-state_part_in_r²SCAN_eV": -1.89}], "in_r²SCAN": {"bader_charge_without_and_with_the_hole_e": [0.37, -0.77], "species'_gain_of_bader_electrons_with_the_hole": 0.62, "range_of_the_like_atoms'_initial-state_shifts_from_this_one_eV": [0.0, 0.11], "correction_for_the_hole's_images_already_included_eV": -0.03}}, {"line": "Ru 3d5/2", "atom": "Ru9", "which_is": "surface Ru bonded to 9 Ru, and to N of the species", "atoms_like_it_with_itself": 3, "bond_lengths_ang": {"Ru": "2.64 to 2.89", "species N": [2.09]}, "height_over_the_clean_face's_outermost_heavy_atom_ang": 0.1, "binding_energy_eV": {"r²SCAN": 279.86, "RPBE": 279.87, "PBEsol": 279.88}, "shifts": [{"from": "the substrate's own line", "eV": {"r²SCAN": -0.13, "RPBE": -0.13, "PBEsol": -0.11}, "initial-state_part_in_r²SCAN_eV": -0.08, "final-state_part_in_r²SCAN_eV": -0.05}], "in_r²SCAN": {"bader_charge_without_and_with_the_hole_e": [0.11, -0.19], "range_of_the_like_atoms'_initial-state_shifts_from_this_one_eV": [-0.02, 0.05], "correction_for_the_hole's_images_already_included_eV": 0.0}}, {"line": "Ru 3d5/2", "atom": "Ru10", "which_is": "surface Ru bonded to H and 9 Ru", "atoms_like_it_with_itself": 3, "bond_lengths_ang": {"H": [2.03], "Ru": "2.55 to 2.75"}, "height_over_the_clean_face's_outermost_heavy_atom_ang": 0.0, "binding_energy_eV": {"r²SCAN": 279.64, "RPBE": 279.65, "PBEsol": 279.67}, "shifts": [{"from": "the substrate's own line", "eV": {"r²SCAN": -0.35, "RPBE": -0.34, "PBEsol": -0.32}, "initial-state_part_in_r²SCAN_eV": -0.3, "final-state_part_in_r²SCAN_eV": -0.05}], "in_r²SCAN": {"bader_charge_without_and_with_the_hole_e": [-0.01, -0.28], "correction_for_the_hole's_images_already_included_eV": 0.0}}, {"line": "Ru 3d5/2", "atom": "Ru11", "which_is": "surface Ru bonded to 9 Ru, and to W of the species", "atoms_like_it_with_itself": 1, "bond_lengths_ang": {"Ru": "2.58 to 2.81", "species W": [2.53]}, "height_over_the_clean_face's_outermost_heavy_atom_ang": 0.0, "binding_energy_eV": {"r²SCAN": 279.67, "RPBE": 279.67, "PBEsol": 279.67}, "shifts": [{"from": "the substrate's own line", "eV": {"r²SCAN": -0.33, "RPBE": -0.33, "PBEsol": -0.32}, "initial-state_part_in_r²SCAN_eV": -0.3, "final-state_part_in_r²SCAN_eV": -0.03}], "in_r²SCAN": {"bader_charge_without_and_with_the_hole_e": [-0.18, -0.46], "correction_for_the_hole's_images_already_included_eV": 0.0}}], "agreement_of_the_functionals": {"shifts_whose_sign_they_agree_on": 8, "shifts_whose_sign_they_disagree_on": 0, "other_shifts_within_0.1_eV_of_zero_in_one_or_more": 3, "their_mean_span": "0.16 eV, or 42% of the shifts' mean size"}, "clean_face's_top_atoms'_binding_energies_in_r²SCAN_eV": ["Ru bonded to 9 Ru, 0.0 Å deep: 279.65", "Ru bonded to 12 Ru, 2.0 Å deep: 280.16"], "structure": {"about": "In Å, with z along the outward normal. The atoms with lines are numbered, and the rest of the species and the slab's nearest atoms follow.", "cell_ang": [[13.485, 0.0, 0.0], [-6.743, 11.678, 0.0], [0.0, 0.0, 22.0]], "atoms": ["W1 0.00 0.00 0.00", "N2 -3.00 1.55 -0.05", "C3 -4.16 0.88 0.46", "N4 -1.42 -1.23 0.07", "N5 0.14 1.38 1.39", "C6 -1.80 -2.28 1.02", "C7 2.18 -1.05 2.44", "C8 1.27 2.30 1.44", "Ru9 -1.45 -1.10 -2.02", "Ru10 -4.08 3.66 -2.16", "Ru11 -0.03 1.32 -2.16", "C 2.84 -2.91 0.89", "C 2.63 -1.40 1.02", "C 3.97 -0.70 0.78", "N 1.64 -0.91 0.05", "H 1.92 -3.48 0.98", "H 3.55 -3.26 1.65", "H 3.32 -3.15 -0.08", "H 3.87 0.38 0.70", "H 4.68 -0.94 1.57", "H 4.48 -1.09 -0.14", "H 1.20 -1.48 2.67", "H 2.12 0.03 2.57", "H 2.90 -1.45 3.16", "C -2.09 -1.63 2.38", "C -0.69 -3.31 1.19", "C -3.05 -3.02 0.58", "H -1.20 -1.09 2.74", "H -2.91 -0.92 2.31", "H -2.34 -2.39 3.12", "H -1.02 -4.14 1.82", "H -0.39 -3.73 0.22", "H 0.19 -2.85 1.65", "H -3.86 -2.36 0.25", "H -3.44 -3.66 1.38", "H -2.81 -3.79 -0.21", "C -0.83 1.70 2.42", "H -1.06 2.77 2.41", "H -1.76 1.15 2.26", "H -0.43 1.45 3.41", "H 0.95 3.31 1.16", "H 2.05 2.01 0.73", "H 1.70 2.33 2.45", "C -3.03 2.91 0.34", "H -4.11 -0.20 0.28", "H -5.12 1.25 0.00", "H -4.29 1.05 1.55", "H -2.08 3.42 0.13", "H -3.26 3.04 1.41", "H -3.88 3.52 -0.15", "Ru -2.75 -3.42 -2.16", "Ru 4.07 -1.04 -2.16", "Ru -2.75 1.32 -2.08", "Ru 1.43 -1.08 -2.01", "Ru 2.69 -3.43 -2.15", "Ru -5.46 1.28 -2.16", "Ru -0.02 -3.43 -2.15", "Ru -1.33 3.64 -2.18", "Ru -5.42 4.40 -4.20", "Ru -2.72 4.41 -4.21", "Ru 1.33 2.06 -4.23", "Ru -1.38 2.06 -4.24", "Ru -0.03 -0.28 -4.21", "Ru -4.07 2.06 -4.22", "Ru -4.11 -1.08 -2.18", "Ru -1.36 -2.59 -4.19", "Ru -2.71 -0.27 -4.20", "Ru -5.42 5.96 -2.16", "Ru 1.33 3.61 -2.16", "Ru -2.71 5.96 -2.17", "Ru -6.79 3.64 -2.16", "Ru 2.68 1.32 -2.17", "Ru -1.35 8.27 -2.17", "Ru -6.75 -1.06 -2.17"]}, "run_times": ["the ground state of a slab in VASP, in PBEsol and then RPBE and then r²SCAN (147 atoms): 6,297 s on 16 vCPUs (AMD EPYC).", "a core hole of a slab in VASP, in PBEsol and then RPBE and then r²SCAN, 11 runs (147 atoms): 6,051 to 10,818 s each on 16 vCPUs (AMD EPYC, Intel Xeon)."]}